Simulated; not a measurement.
{"formula": "NaNiF3", "space_group": "Pnma", "property": "electric field gradients and quadrupole couplings", "method": {"name": "r²SCAN+U (U = 2.4 eV on Ni)", "program": "our DFT code", "known_error": "In our tests on 74 crystals, none a known magnet or with a U, 83 quadrupole couplings lay typically 10% from the measured ones, but small ones can be far off, and in four salts with nearly degenerate d orbitals Fe's Mössbauer splittings were mostly 1.6 to 3 times too large."}, "notes": ["The gradients are for atoms at rest. Vzz is the tensor's principal value of largest size. A coupling is the size of eQVzz/h, for the isotope's tabulated quadrupole moment Q (Stone, IAEA, INDC(NDS)-0833, 2021). A site's number counts its element's sites in the structure's order.", "The gradient at Ni is less sure than the known error says. In our repeats of gradients over 0.3 × 10²¹ V/m² that passed our other checks, our DFT code's and VASP's sizes differed by over a quarter at 17 of 48 sites of Ni and 12 of 44 of Ir, against 4% of all others.", "The gradients are those of the magnetic state, whose order, uneven filling of the orbitals or slight distortion can give a site a gradient or an asymmetry that the structure's symmetry forbids. Where it makes a site's atoms differ, the largest is given. An NQR line leaves out the hyperfine field of that order, which would split it.", "The remaining notes are on the crystal's structure and ground state.", "In our tests on five chlorides and bromides, the gap in r²SCAN with a U was up to 1.5 eV too narrow. We have tested no fluoride, whose gap may be several eV too narrow.", "r²SCAN+U can choose the wrong magnetic order, or give one to a crystal that really has none."], "structure": {"cell": {"a": 5.539, "b": 7.652, "c": 5.325}, "sites": [["Na", "4c", 0.0622, 0.25, 0.4819], ["Ni", "4a", 0, 0, 0], ["F", "4c", 0.4633, 0.25, 0.6073], ["F", "8d", 0.1997, 0.5557, 0.6954]], "relaxed_in": "r²SCAN+U (U = 2.4 eV on Ni)", "starting_structure": "a measured one from the Crystallography Open Database"}, "values": {"sites": {"Na": {"Vzz_1e21_V_per_m2": -0.63, "asymmetry": 0.47, "Vzz_axis": "at 67° to its shortest bond (to F)", "isotope": "23Na", "quadrupole_coupling_size_MHz": 1.59, "highest_NQR_line_MHz": 0.826}, "Ni": {"Vzz_1e21_V_per_m2": -0.097, "asymmetry": 0.73, "isotope": "61Ni", "quadrupole_coupling_size_MHz": 0.38, "highest_NQR_line_MHz": 0.206}, "F1": {"Vzz_1e21_V_per_m2": 9.13, "asymmetry": 0.2}, "F2": {"Vzz_1e21_V_per_m2": 9.19, "asymmetry": 0.1}}}, "ground_state": {"method": "r²SCAN+U", "program": "our DFT code", "energy_above_hull_meV_per_atom": 0, "magnetic_order": "antiferromagnetic"}, "run_times": {"this_property": ["Our DFT code, r²SCAN+U single point with electric field gradients (20 atoms, 200 k-points, spin-polarised): 35 s on 16 vCPUs (AMD EPYC)."]}}